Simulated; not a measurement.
{"formula": "Cs2NaTiF6", "space_group": "C2/m", "property": "a calculation that gave no result", "of": {"calculation": "magnetocrystalline anisotropy", "settings": {"functional": "r2SCAN", "self-consistent": false}}, "method": {"name": "magnetocrystalline anisotropy, for the crystal as relaxed in r²SCAN+U (U = 1.4 eV on Ti)", "program": "dft"}, "notes": ["The remaining notes are on the crystal's structure and ground state.", "In our tests on five chlorides and bromides, the gap in r²SCAN with a U was up to 1.5 eV too narrow. We have tested no fluoride, whose gap may be several eV too narrow.", "r²SCAN+U can choose the wrong magnetic order, or give one to a crystal that really has none.", "A U can give moments to a compound with one d electron that really has none, as it does the metal SrVO₃, and VO₂, whose ions really pair.", "With a U, an order of the d orbitals can distort a crystal far more than it really does."], "caution": "The crystal's structure or ground state is in some doubt; see the notes after the results.", "structure": {"cell": {"a": 10.856, "b": 6.289, "c": 15.175, "beta": 90.34}, "sites": [["Cs", "4i", 0.0056, 0, 0.7512], ["Cs", "4i", 0.3302, 0, 0.3966], ["Cs", "4i", 0.3333, 0, 0.0889], ["Na", "2a", 0, 0, 0], ["Na", "4i", 0.3371, 0, 0.6437], ["Ti", "2c", 0, 0, 0.5], ["Ti", "4i", 0.3363, 0, 0.8401], ["F", "4i", 0.1549, 0, 0.5738], ["F", "4i", 0.1825, 0, 0.9142], ["F", "4i", 0.4817, 0, 0.7581], ["F", "8j", 0.0729, 0.2283, 0.4274], ["F", "8j", 0.0912, 0.2681, 0.0889], ["F", "8j", 0.2338, 0.2829, 0.2403]], "relaxed_in": "r²SCAN+U (U = 1.4 eV on Ti)", "starting_structure": "a measured one from the Crystallography Open Database"}, "ground_state": {"method": "r²SCAN+U", "program": "dft", "energy_above_hull_meV_per_atom": 0, "magnetic_order": "ferromagnetic", "kind_of_order_is_decided_in_this_method": false}, "notes_on_the_results": {"notes": ["The anisotropy is not settled, since second variation couldn't be solved, and self-consistent runs alone aren't made for an order of so low a symmetry. The finest k-mesh has 72 points, with a smearing of 0.1 eV.", "The remaining notes are on the crystal's structure and ground state.", "The crystal's relaxation began in space group P-3m1 with 30 atoms in the primitive cell, and didn't keep that symmetry.", "The magnetic order is undecided, since the lowest states are too close to rank with confidence."]}, "run_times": {"this_calculation": ["r²SCAN single point with force-theorem magnetic anisotropy, stopped by an error (30 atoms, 30 k-points, spin-polarised): 81 s on 16 vCPUs (AMD EPYC).", "r²SCAN single point, 3 runs (30 atoms, spin-polarised): from 43 s (30 k-points) to 84 s (72 k-points) on 16 vCPUs (AMD EPYC), summing to 3.4 min.", "pymatgen, Ewald sums of magnetic dipoles: 1 s on 4 vCPUs (AMD EPYC).", "Together these used 76 vCPU-minutes."]}}